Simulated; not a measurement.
{"material": "amorphous Si₅₀La₃₃Ti₁₇ oxide", "nominal_atomic_percent": {"La": 11.64, "O": 64.73, "Si": 17.64, "Ti": 6.0}, "how_its_cells_were_made": "The learned potential PET-MAD-S 1.6 cooled 6 melts of about 102 atoms (starting temperature 3600 to 4100 K) at 80 to 91 K/ps, with its pressure corrected to DFT's, to 45% of their starting temperature, and then to 300 K in a few ps. VASP, in r²SCAN+rVV10 without spin, then relaxed each glass's atoms and volume at 0 K. Springs kept the hot anions from pairing. So fast a quench leaves more disorder than a real glass has, and the composition may really crystallise or unmix.", "cell": "Number 1 of 6. One cell's values scatter about the glass's.", "atoms_in_the_cell": {"La": 12, "O": 66, "Si": 18, "Ti": 6}, "structure": {"method": "A learned potential's quench, last relaxed in r²SCAN+rVV10 by our DFT code.", "cubic_cell_side_angstrom": 11.222, "positions_angstrom": {"La": [[9.38, 9.91, 5.25], [7.18, 1.01, 2.2], [2.78, 10.89, 7.07], [2.9, 8.12, 0.33], [1.86, 3.06, 9.54], [3.23, 7.73, 4.16], [10.74, 9.02, 1.57], [10.1, 8.14, 8.94], [2.27, 4.5, 5.97], [9.18, 4.86, 1.6], [9.06, 6.31, 5.3], [5.64, 4.39, 3.21]], "O": [[10.27, 5.11, 3.63], [4.65, 4.0, 5.49], [11.14, 1.26, 1.86], [5.33, 2.31, 1.71], [1.81, 5.16, 10.81], [6.88, 10.58, 5.41], [3.47, 4.13, 8.17], [1.36, 7.82, 2.42], [4.86, 8.88, 5.38], [9.2, 3.79, 8.52], [3.3, 6.63, 6.47], [8.09, 3.24, 3.05], [5.24, 6.75, 3.3], [5.74, 5.4, 7.79], [7.07, 11.18, 10.55], [1.97, 5.38, 3.51], [6.8, 8.86, 3.48], [1.47, 10.08, 0.02], [0.48, 10.39, 8.69], [3.41, 9.01, 8.05], [10.49, 8.35, 6.5], [6.71, 4.57, 1.14], [0.77, 6.57, 5.34], [3.26, 0.73, 1.96], [10.21, 7.78, 3.67], [6.89, 2.73, 7.59], [1.72, 9.07, 5.68], [5.06, 0.16, 3.74], [3.36, 3.42, 2.86], [8.99, 9.99, 7.72], [7.57, 8.53, 10.17], [6.71, 1.81, 4.78], [7.43, 5.92, 10.39], [5.04, 4.74, 10.23], [0.28, 5.7, 1.41], [5.59, 10.63, 1.44], [10.55, 0.56, 6.58], [9.75, 10.32, 10.23], [4.69, 9.21, 10.54], [10.91, 10.45, 3.47], [9.17, 7.23, 0.66], [3.56, 5.92, 1.42], [3.59, 9.35, 2.45], [2.83, 2.99, 0.55], [4.66, 0.76, 6.31], [3.64, 6.64, 9.08], [0.54, 4.47, 8.05], [10.7, 3.39, 0.31], [8.77, 1.34, 8.86], [1.34, 2.31, 6.73], [8.47, 10.26, 1.3], [1.3, 7.48, 7.82], [0.51, 1.59, 4.41], [9.2, 1.07, 3.88], [9.96, 2.98, 5.72], [7.72, 6.29, 3.1], [0.61, 7.6, 10.78], [2.48, 0.65, 9.3], [7.27, 3.26, 10.15], [7.61, 8.13, 5.77], [7.42, 4.38, 5.39], [10.44, 5.61, 10.03], [6.56, 7.74, 1.11], [9.05, 1.32, 0.35], [9.67, 6.17, 7.66], [0.27, 1.16, 10.44]], "Si": [[10.77, 0.81, 3.36], [6.41, 8.99, 5.11], [7.73, 7.3, 11.19], [0.47, 6.0, 11.02], [6.55, 4.58, 10.78], [4.45, 5.25, 8.8], [8.0, 2.76, 8.78], [6.62, 7.41, 2.77], [3.0, 7.5, 7.81], [5.73, 0.54, 5.19], [11.21, 1.92, 5.94], [3.7, 2.29, 1.73], [0.79, 7.9, 6.29], [4.29, 10.77, 2.41], [8.59, 11.01, 11.09], [1.26, 11.06, 10.0], [10.3, 4.95, 8.49], [10.61, 1.83, 0.43]], "Ti": [[2.36, 4.74, 1.66], [0.35, 6.44, 3.35], [8.36, 2.77, 4.73], [9.94, 0.03, 8.35], [6.21, 9.62, 11.15], [6.04, 4.05, 6.6]]}}, "density": {"method": "The volume that VASP's r²SCAN+rVV10 gave after the learned potential's quench.", "known_error": "It was 4% from the measured density (root mean square) in 45 oxide glasses and dense films.", "g_per_cm3": 4.13}, "thermal_conductivity": {"method": "Calculated by the harmonic theory of Allen and Feldman, in r²SCAN+rVV10 without spin, by our plane-wave PAW DFT code. That relaxed the cell's atoms again at its volume, to 0.003 eV/Å, and found its force constants by perturbation theory, at 500 eV and Γ. They were interpolated to 4×4×4 wavevectors, with the long-ranged forces of the Born charges. A mode's diffusivity sums its couplings to the others by the heat flux, and we gave that sum's delta function a Gaussian's standard deviation of 1.2 meV, which is four spacings of the lower half of the modes. The modes have Bose–Einstein statistics, and the structure is frozen at every temperature. Anharmonicity, the long free paths of sound waves, any electrons' heat and a film's interfaces are left out.", "known_error": "It usually reads low, and it failed its check on films. For about 55 bulk oxide glasses at room temperature, it gave a median 0.8 of the measured value, and 0.65 to 1.1 for eight in ten. About a quarter of those were measured as diffusivities, which we multiplied by our own heat capacities. For 19 oxide and nitride films the median was 0.8 too, but that range was 0.5 to 1.6, and it predicted the changes between one laboratory's films no better than assuming none. In–Zn and In–Ga–Zn oxides read 0.45 to 0.75, and no oxide of Hf or Zr could be checked. Other temperatures are nearly unchecked, and the cold values can be much lower still, as Si₃N₄'s was at 100 K.", "at_300_k_w_per_m_k": 0.644, "along_x_y_and_z_at_300_k_w_per_m_k": [0.579, 0.698, 0.656], "by_temperature_w_per_m_k": {"100 K": 0.347, "150 K": 0.464, "200 K": 0.544, "250 K": 0.602, "300 K": 0.644, "400 K": 0.701, "500 K": 0.735, "600 K": 0.757}}, "dielectric_response": {"method": "Perturbation theory in r²SCAN+rVV10 by our DFT code, on a shifted 2×2×2 mesh, with the ions' part from the harmonic modes at Γ. One soft mode can dominate that part in a cell.", "known_error": "These weren't themselves checked against measurements. In 356 oxide cells both constants were a median 2% above those of a method in VASP, whose static constant erred by about 25% against measured oxides. That one was 1.6 to 1.8 times too high for five of nine films with much La or Zr, and only 0.4 to 0.6 of the four highest measured constants, those of Nb₂O₅, SrTa₂O₆, LaLuO₃ and a bismuth borate.", "electronic_dielectric_constant": 3.29, "static_dielectric_constant": 12.8, "mean_born_charges_e": {"La": 4.07, "O": -2.01, "Si": 3.32, "Ti": 4.03}}, "run_times": ["r²SCAN+rVV10 relaxation, perturbation theory with a field and Allen–Feldman sums in our DFT code (102 atoms): 1,047 s on 16 vCPUs (Intel Xeon)."]}